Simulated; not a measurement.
{"formula": "Pb2CdSnCl8", "space_group": "P2/m", "property": "effective masses", "method": {"name": "r²SCAN+rVV10 without spin–orbit coupling or phonons, as the bare bands' conductivity masses, averaged over each edge's carriers at 300 K", "program": "The DFT code and BoltzTraP2 26.3.1", "known_error": "Without spin–orbit coupling, masses in compounds of Tl, Pb, Bi, Po or At can be far off, and in our tests on two lead chalcogenides were about four times the measured ones or more."}, "notes": ["A carrier's mass is the harmonic mean over directions.", "The distance to the next band is the least at one k-point, among the states within 0.1 eV of the edge.", "Spin–orbit coupling on its heavy atoms can change the masses markedly.", "Coordinates of k are in the reciprocal axes of the conventional cell.", "The remaining notes are on the crystal's structure and ground state.", "Without spin–orbit coupling, the gap in r²SCAN+rVV10 of a halide of Tl or Pb is typically about 10% too narrow.", "With spin–orbit coupling a gap in r²SCAN+rVV10 is usually too narrow, so it needn't be nearer the real one than the gap without."], "structure": {"cell": {"a": 6.349, "b": 8.446, "c": 6.558, "beta": 89.97}, "sites": [["Pb", "2i", 0, 0.2418, 0], ["Cd", "1g", 0.5, 0, 0.5], ["Sn", "1h", 0.5, 0.5, 0.5], ["Cl", "2m", 0.2707, 0, 0.835], ["Cl", "2n", 0.2529, 0.5, 0.8543], ["Cl", "4o", 0.2628, 0.2335, 0.3602]], "relaxed_in": "r²SCAN+rVV10", "starting_structure": "a calculated one from the Alexandria database"}, "values": {"electron_mass_mₑ": 0.78, "electron_masses_by_direction_mₑ": {"at 9° from [101]": 0.45, "at 11° from [10−1]": 0.89, "along b": 2.0}, "electron_density_of_states_mass_mₑ": 1.4, "effective_density_of_conduction_states_at_300_K_per_cm3": 4e+19, "conduction_bottom_at": "near k = (0.28, 0.5, 0.26)", "distance_to_the_next_conduction_band_eV": 0.53, "hole_mass_mₑ": 1.7, "hole_masses_by_direction_mₑ": {"along b": 1.2, "at 14° from [101]": 1.4, "at 16° from [10−1]": 3.9}, "hole_density_of_states_mass_mₑ": 2.2, "effective_density_of_valence_states_at_300_K_per_cm3": 8.3e+19, "valence_top_at": "zone-boundary point k = (0, 0.5, 0)", "distance_to_the_next_valence_band_eV": 0.84}, "ground_state": {"method": "r²SCAN+rVV10", "program": "dft", "energy_above_hull_meV_per_atom": 68, "magnetic_order": "none"}, "run_times": {"this_property": ["r²SCAN+rVV10 single point with band energies, 6 runs (12 atoms, 36 k-points): from 12 s (bands at 97 k-points) to 62 s (bands at 320 k-points) on 16 vCPUs (Intel Xeon), summing to 3.1 min.", "r²SCAN+rVV10 single point with band energies (12 atoms, 36 k-points, bands at 1 k-point): 14 s on 4 vCPUs (Intel Xeon).", "BoltzTraP2, band interpolation and Boltzmann transport (12 atoms, 3 bands, 637 irreducible k-points): 13 s on 4 vCPUs (AMD EPYC).", "Together these used 51 vCPU-minutes."]}}